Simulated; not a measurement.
{"material": "amorphous Al₇₂Zr₂₈ oxynitride with 11% N", "family": "amorphous high-κ oxides", "design": {"base": "Al", "second": "Zr", "second_percent": 28, "third": null, "third_percent": 0, "fourth": null, "fourth_percent": 0, "nitrogen": 11}, "nominal_atomic_percent": {"Al": 28.19, "N": 6.69, "O": 54.16, "Zr": 10.96}, "method": "The learned potential PET-MAD-S 1.6 cooled 6 melts of about 100 atoms (starting temperature 3500 to 3900 K) at 77 to 87 K/ps, with its pressure corrected to DFT's, to 45% of their starting temperature, and then to 300 K in a few ps. r²SCAN+rVV10 then relaxed each glass's atoms and volume at 0 K. Springs kept the hot anions from pairing. So fast a quench leaves more disorder than a real glass has, and the composition may really crystallise or unmix. VASP then calculated the cells in r²SCAN+rVV10 at one k-point, without spin. A cell counts as relaxed if no force is over 0.15 eV/Å. A learned potential proposes how the ions follow a strain or a field, and directions in which it slides are pinned. That can leave one cell's modulus a fifth too high. The moduli are Voigt's averages, an upper bound. Neighbours are counted within 1.32 times the cation's usual distance to its three nearest anions, and their means are over the cations. The mean bond length averages each kind of bond's median. The formation energy is from the elements' crystals and molecules, whose runs had their own cutoff and k-meshes, with no correction. The electrons' responses are plain r²SCAN's. The spectrum is of independent electrons on a finer mesh, with the empty bands raised by HSE06's shift. Tauc's line is fitted where α is 30,000 to 200,000 per cm, and no gap is given where it ends well below the cells' lowest transitions. The index is at 633 nm, from ε∞ in a finite field, with that spectrum's dispersion.", "check_against_measurements": {"summary": "Against measurements on dense films and bulk glasses of oxides and oxynitrides, this method's mean error, and its root-mean-square error in a change, were: density 1% low and 5% (45 cases); Young's modulus 18% low and 21% (29 cases); index 1% high and 3% (34 cases); dielectric constant κ 3% low and 37% (76 cases); Tauc gap 13% low and 23% (31 cases, and 1 with no value). Over amorphous materials of all sorts, they were 1% high and 2% for 50 bond lengths, and 1% high and 13% for 53 coordination numbers. No formation energy or thermal conductivity was compared.", "properties": {"density": {"bar": "met", "least_change_taken_as_resolved": "12%"}, "Young's modulus": {"bar": "missed, with an error in a change of 21% (23% among films), against a bar of 11% and 64% for predicting no change", "least_change_taken_as_resolved": "26%"}, "refractive index": {"bar": "missed, with an error in a change of 4.1% among films, against a bar of 3.5% and 19% for predicting no change", "least_change_taken_as_resolved": "7%"}, "dielectric constant κ": {"bar": "missed, with an error in a change of 37% (45% among films), against a bar of 15% and 90% for predicting no change", "least_change_taken_as_resolved": "57%"}, "Tauc gap": {"bar": "missed, with an error in a change of 23%, against a bar of 9% and 39% for predicting no change", "least_change_taken_as_resolved": "26%"}, "mean bond length": {"bar": "missed, with an error in a change of 2.7% among films, against a bar of 2% and 22% for predicting no change", "least_change_taken_as_resolved": "4%"}, "mean coordination number": {"bar": "missed, with an error in a change of 13% (15% among films), against a bar of 10% and 69% for predicting no change", "least_change_taken_as_resolved": "17%"}}}, "density_g_per_cm3": {"mean": 3.931, "standard_error": 0.027, "cells": 6}, "youngs_modulus_gpa": {"mean": 156.436, "standard_error": 6.635, "cells": 6}, "refractive_index": {"mean": 1.912, "standard_error": 0.01, "cells": 4}, "static_dielectric_constant": {"mean": 13.374, "standard_error": 0.587, "cells": 4}, "tauc_gap_ev": {"mean": 4.612, "standard_error": 0.035, "cells": 4}, "mean_coordination": {"mean": 4.962, "standard_error": 0.042, "cells": 6}, "mean_bond_length_angstrom": {"mean": 1.928, "standard_error": 0.004, "cells": 6}, "formation_energy_ev_per_atom": {"mean": -3.104, "standard_error": 0.008, "cells": 6}, "reuss_lower_bound_on_youngs_modulus_gpa": 149.32, "neighbours": {"Al": {"N": {"number": 0.629, "median_distance_angstrom": 1.865}, "O": {"number": 3.859, "median_distance_angstrom": 1.81}}, "N": {"Al": {"number": 2.675, "median_distance_angstrom": 1.865}, "Zr": {"number": 1.125, "median_distance_angstrom": 2.108}}, "O": {"Al": {"number": 2.006, "median_distance_angstrom": 1.81}, "Zr": {"number": 1.11, "median_distance_angstrom": 2.136}}, "Zr": {"N": {"number": 0.682, "median_distance_angstrom": 2.108}, "O": {"number": 5.5, "median_distance_angstrom": 2.136}}}, "spectrum": {"note": "Near and below the gap it includes the defect states that so fast a quench leaves.", "photon_energy_ev": [3.6, 4.1, 4.6, 5.1, 5.6, 6.1, 6.6, 7.1, 7.6], "epsilon_2": [0.0, 0.0, 0.024, 0.191, 0.557, 1.132, 1.909, 2.582, 3.029]}, "notes_on_the_results": {"remarks": ["HSE06's highest filled and lowest empty levels at Γ, which may be a defect's, lie 4.66, 4.68, 4.69, 4.52 eV apart in the cells. It puts the six levels on each side of the gap 1.03 eV further apart, on average, than r²SCAN does.", "Tauc's line is fitted to the cells' mean r²SCAN spectrum of independent electrons, raised by that much, where α is 30,000 to 200,000 cm⁻¹. α first reaches 10,000 cm⁻¹ at 4.75 eV and 100,000 cm⁻¹ at 5.80 eV.", "The cells' own indices are 1.931, 1.906, 1.889, 1.924, and those cells' mean density is 3.952 g/cm³."]}, "run_times": ["melt and quench on the learned potential PET-MAD-S 1.6 (with VASP's single points, to correct its pressure), 6 runs (97 to 102 atoms): 4,695 to 5,170 s each on 4 vCPUs (Intel Xeon).", "r²SCAN+rVV10 relaxation in VASP, 6 runs (97 to 102 atoms): 161 to 334 s each on 16 vCPUs (AMD EPYC, Intel Xeon).", "r²SCAN response to a field in VASP, 4 runs (97 to 102 atoms): 630 to 1,302 s each on 16 vCPUs (AMD EPYC).", "r²SCAN+rVV10 force constants in VASP, 4 runs (97 to 102 atoms): 413 to 634 s each on 16 vCPUs (AMD EPYC, Intel Xeon).", "r²SCAN+rVV10 elastic constants in VASP, 6 runs (97 to 102 atoms): 449 to 1,032 s each on 16 vCPUs (AMD EPYC).", "HSE06 levels in VASP, 4 runs (97 to 102 atoms): 142 to 174 s each on 16 vCPUs (AMD EPYC).", "r²SCAN optical spectrum in VASP, 4 runs (97 to 102 atoms): 457 to 617 s each on 16 vCPUs (AMD EPYC)."]}